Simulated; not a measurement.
{"formula": "SrMgMn(PO4)2", "space_group": "P-1", "property": "band gap", "method": {"name": "HSE06, without phonons or spin–orbit coupling", "program": "dft", "known_error": "We have no test on such salts of divalent manganese, and in our tests on ten ionic halides without moments, to which it gave 4 to 6 eV, HSE06 was 1.1 to 2.6 eV narrower than the measured band gap."}, "notes": ["Whether the gap is direct is judged in the zone of the magnetic cell, which is twice as large as the crystal's primitive cell and folds its bands.", "Excitations within a partly filled d shell can absorb light far below this gap.", "The remaining notes are on the crystal's structure and ground state.", "r²SCAN+U can choose the wrong magnetic order, or give one to a crystal that really has none."], "structure": {"cell": {"a": 5.548, "b": 6.716, "c": 9.415, "alpha": 110.05, "beta": 101.53, "gamma": 98.05}, "sites": [["Sr", "2i", 0.2525, 0.2989, 0.051], ["Mg", "2i", 0.002, 0.0948, 0.3505], ["Mn", "2i", 0.3657, 0.6633, 0.4426], ["P", "2i", 0.1635, 0.4764, 0.6989], ["P", "2i", 0.3855, 0.9201, 0.2285], ["O", "2i", 0.0242, 0.2358, 0.5861], ["O", "2i", 0.0351, 0.384, 0.3177], ["O", "2i", 0.1737, 0.9558, 0.1133], ["O", "2i", 0.2548, 0.5025, 0.8683], ["O", "2i", 0.3271, 0.6874, 0.2214], ["O", "2i", 0.3498, 0.0236, 0.7938], ["O", "2i", 0.3674, 0.0736, 0.3918], ["O", "2i", 0.3877, 0.5496, 0.6393]], "relaxed_in": "r²SCAN+U (U = 1.7 eV on Mn)", "starting_structure": "a calculated one from the Materials Project"}, "values": {"band_gap_eV": 5.24, "gap_type": "direct", "least_direct_gap_eV": 5.24, "sizes_of_the_largest_moments_within_atomic_spheres_μB": {"Mn": 4.15}}, "ground_state": {"method": "r²SCAN+U", "program": "dft", "energy_above_hull_meV_per_atom": 15, "band_gap_eV": 4.24, "magnetic_order": "antiferromagnetic"}, "run_times": {"this_property": ["HSE06 single point with band energies (52 atoms, 12 k-points, bands at 6 k-points, spin-polarised): 92 s on 32 vCPUs (AMD EPYC)."]}}